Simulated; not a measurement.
{"formula": "Rb2CeCu3Te5", "space_group": "C2/m", "property": "relaxed structure and formation energy", "method": {"name": "r²SCAN+rVV10", "program": "dft", "known_error": "On compounds with a large volume per atom in our tests, it missed measured formation enthalpies by 0.06 eV per atom and volumes by 1.7% on average. Its competing phases and elements may have used any of our builds. Put on one zero, their energies agreed within 0.13 meV per atom in nine of ten, but about one magnetic run in fifty ended in another state."}, "notes": ["The values with spin–orbit coupling rest on a further run, with no atom moved and the spins started along c. All the others leave it out.", "The hull is built from a list of measured and predicted phases of these elements, in the same method. Most of those were relaxed by a learned potential and then loosely by DFT, which in a few left the potential's cell as it was.", "In our tests the cohesive energies of 22 transition metals missed by 0.4 eV per atom on average, and a compound carries its elements' errors in proportion.", "The states at the Fermi level are averaged over about 0.1 eV.", "A label such as Rb1 counts that element's sites, in the structure's order.", "The formation energy is relative to bcc Rb, fcc Ce, fcc Cu and trigonal Te.", "Our list of phases has no other structure of this formula, so none was compared.", "r²SCAN leaves the 4f electron of trivalent Ce at the Fermi level, which can make an insulator a metal. A partly filled 4f shell has several states in r²SCAN, and a calculation can end in one that is up to 0.1 eV per atom above the lowest.", "r²SCAN+rVV10 can give a metal moments that are too large, or that the real one lacks, and can choose the wrong order.", "The moment on Ce is the spin alone, without the orbital moment, which opposes the spin and is usually larger."], "caution": "Some of these results are doubtful; see the notes after them.", "values": {"formation_energy_eV_per_atom": -0.82, "energy_above_hull_meV_per_atom": 31, "cohesive_energy_eV_per_atom": 3.63, "band_gap_eV": 0.0, "states_at_fermi_level_per_eV_per_atom": 0.33, "unenhanced_sommerfeld_coefficient_mJ_per_K2_per_mol_of_atoms": 0.78, "density_g_per_cm3": 5.76, "volume_Å3_per_atom": 29.87, "magnetic_order": "ferromagnetic", "kind_of_order_is_decided_in_this_method": false, "net_moment_μB_per_formula_unit": 0.8, "formation_energy_with_spin_orbit_eV_per_atom": -0.814, "band_gap_with_spin_orbit_eV": 0.0, "states_at_fermi_level_with_spin_orbit_per_eV_per_atom": 0.34, "dimensions_of_bonding": 3, "is_polar": false, "nearest_neighbours_Å": {"Cu–Te": 2.58, "Cu–Cu": 2.64, "Te–Te": 2.93, "Ce–Te": 3.16, "Rb–Te": 3.63}, "neighbours": {"Rb1": "8 Te at 3.63 to 3.82 Å", "Rb2": "8 Te at 3.63 to 3.98 Å and 2 Cu at 3.95 Å", "Ce": "7 Te at 3.16 to 3.33 Å and 4 Cu (2 at 3.31 and 2 at 3.34 Å) [distorted CeTe₇ pentagonal bipyramid]", "Cu1": "4 Cu (2 at 2.64, 1 at 2.81 and 1 at 3.35 Å) and 4 Te (2 at 2.66 and 2 at 2.72 Å) [CuTe₄ tetrahedron, angles 102 to 116°]", "Cu2": "4 Te (2 at 2.58, 1 at 2.71 and 1 at 2.90 Å), 2 Cu at 2.64 and 2.71 Å and 2 Ce at 3.31 and 3.34 Å", "Te1": "4 Cu (2 at 2.58 and 2 at 2.66 Å), 1 Ce at 3.21 Å and 3 Rb (1 at 3.63 and 2 at 3.69 Å)", "Te2": "4 Cu (2 at 2.71 and 2 at 2.90 Å), 3 Ce (2 at 3.23 and 1 at 3.33 Å) and 2 Rb at 3.82 and 3.98 Å", "Te3": "4 Cu (2 at 2.58 and 2 at 2.72 Å), 1 Ce at 3.25 Å and 3 Rb (2 at 3.67 and 1 at 3.68 Å)", "Te4": "2 Te at 2.93 and 3.23 Å, 1 Ce at 3.16 Å and 4 Rb at 3.63 to 3.68 Å"}, "lowest_mixture_of_other_formulas": [{"formula": "RbCu2Te2", "space_group": "I4/mmm", "share_of_atoms": 0.682, "formation_energy_eV_per_atom": -0.502, "structure_is_from": "OQMD"}, {"formula": "RbCeTe2", "space_group": "R-3m", "share_of_atoms": 0.182, "formation_energy_eV_per_atom": -1.664, "structure_is_from": "the Materials Project"}, {"formula": "Ce10Te19", "space_group": "P4_2/n", "share_of_atoms": 0.12, "formation_energy_eV_per_atom": -1.563, "structure_is_from": "the Materials Project"}, {"formula": "CeTe3", "space_group": "Cmcm", "share_of_atoms": 0.017, "formation_energy_eV_per_atom": -1.173, "structure_is_from": "the Materials Project"}], "energy_above_that_mixture_meV_per_atom": 31}, "structure": {"cell": {"a": 18.495, "b": 6.159, "c": 12.461, "beta": 112.21}, "sites": [["Rb", "4i", 0.0061, 0, 0.6853], ["Rb", "4i", 0.3274, 0, 0.6762], ["Ce", "4i", 0.2999, 0, 0.1862], ["Cu", "4g", 0, 0.228, 0], ["Cu", "8j", 0.1448, 0.2798, 0.013], ["Te", "4i", 0.118, 0, 0.1481], ["Te", "4i", 0.2186, 0, 0.8975], ["Te", "4i", 0.4625, 0, 0.1431], ["Te", "8j", 0.1378, 0.2624, 0.5707]], "relaxed_in": "r²SCAN+rVV10", "before_relaxation": {"source": "a calculated one from the Materials Project", "space_group": "C2/m", "cell": {"a": 18.745, "b": 6.25, "c": 12.519, "beta": 112.59}, "sites": [["Rb", "4i", 0.0048, 0, 0.6807], ["Rb", "4i", 0.3283, 0, 0.6721], ["Ce", "4i", 0.2981, 0, 0.1863], ["Cu", "4g", 0, 0.2477, 0], ["Cu", "8j", 0.1438, 0.2537, 0.0015], ["Te", "4i", 0.1164, 0, 0.1459], ["Te", "4i", 0.2231, 0, 0.8979], ["Te", "4i", 0.4594, 0, 0.1452], ["Te", "8j", 0.1412, 0.254, 0.5802]]}}, "notes_on_the_results": {"notes": ["DFT reaches this structure both by itself and after a learned potential has taken the relaxation's first steps. No distortion of lower symmetry was looked for, except any that an order of spins or orbitals brings, so the crystal may be unstable against one.", "Through its 7 Te, Ce shares faces with 4 Cu, edges with 2 Ce, and corners with 2 Ce and 8 Cu. Through its 4 Te, Cu1 shares edges with 4 Cu, and corners with 4 Ce and 4 Cu (Cu–Te–Cu 98 to 102°). Through its 4 Te, Cu2 shares faces with 2 Ce, edges with 4 Cu, and corners with 2 Ce and 4 Cu (Cu–Te–Cu 98 to 129°). That count leaves out Rb.", "The magnetic order is undecided, since the lowest states are too close to rank with confidence."]}, "run_times": {"relaxation_and_ground_state": ["The learned potential PET-MAD, first guess at the structure, which DFT may not use (22 atoms): 13 s on 4 vCPUs (AMD EPYC).", "r²SCAN+rVV10 single point, 18 runs: from 16 s (22 atoms, 100 k-points, light settings) to 3.2 min (44 atoms, 54 k-points, spin-polarised, light settings) on 16 vCPUs (AMD EPYC), summing to 23 min.", "r²SCAN+rVV10 relaxation, 2 runs (22 atoms, spin-polarised): 46 s (24 k-points, 8 steps) and 67 s (60 k-points, 6 steps) on 16 vCPUs (AMD EPYC).", "r²SCAN+rVV10 single point with band energies (22 atoms, 160 k-points, bands at 137 k-points, spin-polarised): 2.8 min on 16 vCPUs (AMD EPYC).", "r²SCAN+rVV10 single point with density of states (22 atoms, 36 k-points, 288-point k-mesh for the density of states, spin-polarised): 67 s on 16 vCPUs (AMD EPYC).", "r²SCAN+rVV10+SOC single point with density of states (22 atoms, 36 k-points, 288-point k-mesh for the density of states): 4.9 min on 16 vCPUs (AMD EPYC).", "Together these used 9.1 vCPU-hours."]}}